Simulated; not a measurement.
{"series": "O₂ through sheets with a six-atom hole (one ring) whose 6 rim atoms each carry one H", "what_changes": "the sheet", "about": "These values are gathered from the members' own records, and the series may have further members that aren't given here. A pair of members is compared in the methods that have both. The methods disagree on it if two put it in opposite orders, each by more than any stated margin, and it's otherwise too close to tell if one is within that margin. Signs are counted likewise. A percentage is null where the mean size is within the margin. Agreement between methods doesn't show that they're right.", "quantities": [{"quantity": "the highest saddle on the lowest way through that was found, over the free gas and the empty sheet (negative where it's no barrier to a molecule that comes from the gas), in eV", "methods_and_checks": ["Plane-wave PAW DFT in VASP 6.6.1, on a neutral, free-standing sheet. r²SCAN+rVV10 (in TaS₂ and NbS₂, rev-vdW-DF2) relaxed the minima and paths, which the learned potential PET-MAD-S 1.6 proposed, and the other functionals are single points at its structures. Energies are static, with no zero-point terms. This kind missed four of its five marks against measurements, in r²SCAN+rVV10, one of them only for want of two rates. The barriers out of bilayer silica's cage for Ar, Kr and Xe are 1% under, 11% over and 22% over those that we infer from release temperatures on Ru (Zhong et al., Adv. Funct. Mater. 29, 1806583), so their rise from Ar to Xe is 57% too steep. Ten wells on graphene are 19% deeper in all than values scaled from graphite's, and neon's twice as deep. Three wells' heights are within 4%. Of twelve measured limits on rates through perfect sheets, ten are met, and for two we have no rate. We found no measured barrier for a known vacancy, boundary or hole, so those are unchecked. The search can miss a lower path or minimum. Eight random cases were searched again, harder and from another seed: seven gave the same within 2 meV, and one a top 16% higher. In cells 1.8 times as large, three cases on graphene and h-BN had tops and wells within 7%. The other functionals are at the main one's lattice constant, so part of their spread is strain. In graphene and h-BN, RPBE gains about 0.8 eV for each Å by which the sheet's bonds lengthen in all, which can be most of a low barrier, and rev-vdW-DF2 a third of that. On the chalcogenides that turns the relaxations' noise into up to 0.01 eV, or all of helium's well. "], "members": [{"member": "graphene", "note": "The potential also proposed a reaction, whose relaxation in DFT didn't converge, though it had reached -1.0 eV from the free gas in r²SCAN+rVV10 on the quicker settings.", "r²SCAN+rVV10": 1.02, "HSE06+D3(BJ)": 1.45, "rev-vdW-DF2": 0.91, "RPBE+D3(0)": 0.91}, {"member": "monolayer h-BN", "note": "The search met a minimum in which the gas has broken, 6.78 eV under the free gas in r²SCAN+rVV10, which includes any change in the sheet's own form. The barrier to that wasn't calculated. At the bonded minimum the guest has pulled one of the sheet's atoms from its place. At the top the sheet's bonds are 0.36 Å longer in all than when it is empty. By a fit across our cases, that alone lowers RPBE+D3(0)'s value by about 0.3 eV, as the sheet isn't at its own lattice constant, so the spread here isn't that of the fully relaxed methods.", "r²SCAN+rVV10": 1.03, "HSE06+D3(BJ)": 1.27, "rev-vdW-DF2": 1.0, "RPBE+D3(0)": 0.87}], "agreement": {"margin": 0.05, "all methods": {"on_each_member's_sign": {"agree": 2, "disagree": 0}, "on_each_pair's_order": {"agree": 0, "disagree": 1}}, "HSE06+D3(BJ) against r²SCAN+rVV10": {"on_each_member's_sign": {"agree": 2, "disagree": 0}, "on_each_pair's_order": {"agree": 0, "disagree": 0, "too_close_to_tell": 1}, "mean_difference": 0.335, "mean_absolute_difference_as_percent_of_the_mean_size": 32.7, "mean_absolute_difference_in_changes_between_members_as_percent_of_their_mean_size": null}, "rev-vdW-DF2 against r²SCAN+rVV10": {"on_each_member's_sign": {"agree": 2, "disagree": 0}, "on_each_pair's_order": {"agree": 0, "disagree": 0, "too_close_to_tell": 1}, "mean_difference": -0.07, "mean_absolute_difference_as_percent_of_the_mean_size": 6.8, "mean_absolute_difference_in_changes_between_members_as_percent_of_their_mean_size": null}, "RPBE+D3(0) against r²SCAN+rVV10": {"on_each_member's_sign": {"agree": 2, "disagree": 0}, "on_each_pair's_order": {"agree": 0, "disagree": 0, "too_close_to_tell": 1}, "mean_difference": -0.135, "mean_absolute_difference_as_percent_of_the_mean_size": 13.2, "mean_absolute_difference_in_changes_between_members_as_percent_of_their_mean_size": null}}}, {"quantity": "the lowest unbonded minimum that was found at the opening before any hump of the way through, from above, over the free gas and the empty sheet (negative where it binds), in eV", "methods_and_checks": ["Plane-wave PAW DFT in VASP 6.6.1, on a neutral, free-standing sheet. r²SCAN+rVV10 (in TaS₂ and NbS₂, rev-vdW-DF2) relaxed the minima and paths, which the learned potential PET-MAD-S 1.6 proposed, and the other functionals are single points at its structures. Energies are static, with no zero-point terms. This kind missed four of its five marks against measurements, in r²SCAN+rVV10, one of them only for want of two rates. The barriers out of bilayer silica's cage for Ar, Kr and Xe are 1% under, 11% over and 22% over those that we infer from release temperatures on Ru (Zhong et al., Adv. Funct. Mater. 29, 1806583), so their rise from Ar to Xe is 57% too steep. Ten wells on graphene are 19% deeper in all than values scaled from graphite's, and neon's twice as deep. Three wells' heights are within 4%. Of twelve measured limits on rates through perfect sheets, ten are met, and for two we have no rate. We found no measured barrier for a known vacancy, boundary or hole, so those are unchecked. The search can miss a lower path or minimum. Eight random cases were searched again, harder and from another seed: seven gave the same within 2 meV, and one a top 16% higher. In cells 1.8 times as large, three cases on graphene and h-BN had tops and wells within 7%. The other functionals are at the main one's lattice constant, so part of their spread is strain. In graphene and h-BN, RPBE gains about 0.8 eV for each Å by which the sheet's bonds lengthen in all, which can be most of a low barrier, and rev-vdW-DF2 a third of that. On the chalcogenides that turns the relaxations' noise into up to 0.01 eV, or all of helium's well. "], "members": [{"member": "graphene", "r²SCAN+rVV10": -0.16, "HSE06+D3(BJ)": -0.092, "rev-vdW-DF2": -0.139, "RPBE+D3(0)": -0.134}, {"member": "monolayer h-BN", "r²SCAN+rVV10": -0.124, "HSE06+D3(BJ)": -0.071, "rev-vdW-DF2": -0.102, "RPBE+D3(0)": -0.098}], "agreement": {"margin": 0.02, "all methods": {"on_each_member's_sign": {"agree": 2, "disagree": 0}, "on_each_pair's_order": {"agree": 1, "disagree": 0}}, "HSE06+D3(BJ) against r²SCAN+rVV10": {"on_each_member's_sign": {"agree": 2, "disagree": 0}, "on_each_pair's_order": {"agree": 1, "disagree": 0}, "mean_difference": 0.0605, "mean_absolute_difference_as_percent_of_the_mean_size": 42.6, "mean_absolute_difference_in_changes_between_members_as_percent_of_their_mean_size": 41.7}, "rev-vdW-DF2 against r²SCAN+rVV10": {"on_each_member's_sign": {"agree": 2, "disagree": 0}, "on_each_pair's_order": {"agree": 1, "disagree": 0}, "mean_difference": 0.0215, "mean_absolute_difference_as_percent_of_the_mean_size": 15.1, "mean_absolute_difference_in_changes_between_members_as_percent_of_their_mean_size": 2.8}, "RPBE+D3(0) against r²SCAN+rVV10": {"on_each_member's_sign": {"agree": 2, "disagree": 0}, "on_each_pair's_order": {"agree": 1, "disagree": 0}, "mean_difference": 0.026, "mean_absolute_difference_as_percent_of_the_mean_size": 18.3, "mean_absolute_difference_in_changes_between_members_as_percent_of_their_mean_size": 0.0}}}]}